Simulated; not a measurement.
{"material": "amorphous Sn₅₂Ga₃₁W₁₇ oxide", "nominal_atomic_percent": {"Ga": 10.28, "O": 66.83, "Sn": 17.25, "W": 5.64}, "how_its_cells_were_made": "The learned potential PET-MAD-S 1.6 cooled 6 melts of about 99 atoms (starting temperature 3200 to 4000 K) at 71 to 87 K/ps, with its pressure corrected to DFT's, to 45% of their starting temperature, and then to 300 K in a few ps. VASP, in r²SCAN+rVV10 without spin, then relaxed each glass's atoms and volume at 0 K. Springs kept the hot anions from pairing. So fast a quench leaves more disorder than a real glass has, and the composition may really crystallise or unmix.", "cell": "Number 3 of 6. One cell's values scatter about the glass's.", "atoms_in_the_cell": {"Ga": 10, "O": 67, "Sn": 17, "W": 6}, "structure": {"method": "A learned potential's quench, last relaxed in r²SCAN+rVV10 by our DFT code.", "cubic_cell_side_angstrom": 10.9, "positions_angstrom": {"Ga": [[10.62, 8.9, 4.19], [2.63, 7.54, 7.55], [2.3, 10.3, 4.48], [0.24, 9.64, 8.54], [9.03, 0.98, 9.07], [6.14, 7.18, 7.5], [8.92, 4.94, 7.03], [4.48, 4.14, 6.42], [6.63, 1.44, 7.55], [1.26, 4.78, 8.23]], "O": [[3.56, 5.01, 4.95], [6.12, 8.51, 0.53], [8.96, 9.5, 4.9], [0.16, 4.97, 9.73], [2.68, 3.22, 3.18], [5.39, 3.28, 5.0], [6.82, 8.51, 6.3], [10.52, 7.63, 5.6], [3.55, 10.2, 5.87], [7.08, 8.67, 9.02], [3.2, 0.38, 3.13], [9.73, 2.37, 10.18], [5.71, 5.56, 6.51], [2.64, 1.49, 0.14], [2.94, 1.95, 5.6], [9.68, 10.1, 7.33], [8.3, 4.29, 5.47], [0.3, 1.77, 6.41], [7.48, 4.01, 0.06], [5.2, 3.43, 10.75], [4.57, 10.51, 9.84], [5.33, 6.09, 3.63], [7.04, 6.31, 1.33], [0.13, 9.19, 2.36], [1.95, 6.4, 8.78], [2.7, 0.88, 8.04], [4.46, 7.92, 5.11], [8.61, 10.21, 2.16], [8.64, 10.4, 10.47], [2.1, 8.55, 3.9], [0.52, 10.43, 4.99], [2.75, 3.94, 7.19], [8.13, 6.62, 7.27], [5.56, 3.01, 7.72], [10.82, 0.53, 0.93], [5.63, 10.86, 7.14], [4.41, 8.11, 7.79], [5.67, 0.63, 4.38], [0.41, 1.65, 3.34], [8.47, 1.43, 7.22], [8.29, 4.08, 8.55], [10.85, 5.02, 6.83], [6.07, 6.08, 9.19], [8.39, 1.21, 4.3], [1.27, 2.93, 8.74], [1.87, 6.17, 3.41], [2.68, 9.39, 0.8], [5.73, 0.01, 1.27], [0.07, 4.28, 4.07], [2.22, 6.81, 5.92], [0.66, 3.29, 1.06], [7.84, 6.51, 3.75], [10.37, 6.93, 3.27], [6.28, 9.22, 3.48], [9.03, 6.33, 10.09], [3.83, 7.36, 2.38], [1.04, 6.72, 0.77], [7.5, 1.76, 1.57], [0.04, 0.51, 9.07], [10.48, 7.9, 8.25], [6.79, 4.08, 2.77], [7.07, 1.13, 9.36], [4.88, 2.29, 2.11], [2.03, 9.23, 8.11], [9.01, 7.93, 1.2], [9.46, 4.92, 1.56], [0.03, 9.02, 10.51]], "Sn": [[3.88, 10.13, 8.0], [8.92, 8.34, 6.68], [6.53, 10.26, 10.32], [6.67, 4.95, 4.67], [7.15, 0.27, 3.02], [9.62, 0.49, 5.67], [3.71, 0.12, 1.0], [9.35, 4.3, 10.41], [5.85, 7.62, 2.35], [6.34, 4.09, 9.23], [5.49, 9.68, 5.35], [0.17, 7.0, 9.94], [0.54, 5.97, 5.04], [1.89, 8.01, 1.95], [7.29, 7.21, 10.38], [4.17, 2.01, 3.97], [0.8, 1.83, 10.47]], "W": [[0.93, 3.2, 2.86], [3.51, 6.65, 4.27], [9.93, 9.92, 0.96], [8.94, 6.47, 2.29], [1.91, 2.14, 7.09], [6.34, 3.11, 1.38]]}}, "density": {"method": "The volume that VASP's r²SCAN+rVV10 gave after the learned potential's quench.", "known_error": "It was 4% from the measured density (root mean square) in 45 oxide glasses and dense films.", "g_per_cm3": 6.27}, "thermal_conductivity": {"method": "Calculated by the harmonic theory of Allen and Feldman, in r²SCAN+rVV10 without spin, by our plane-wave PAW DFT code. That relaxed the cell's atoms again at its volume, to 0.003 eV/Å, and found its force constants by perturbation theory, at 500 eV and Γ. They were interpolated to 4×4×4 wavevectors, with the long-ranged forces of the Born charges. A mode's diffusivity sums its couplings to the others by the heat flux, and we gave that sum's delta function a Gaussian's standard deviation of 1.1 meV, which is four spacings of the lower half of the modes. The modes have Bose–Einstein statistics, and the structure is frozen at every temperature. Anharmonicity, the long free paths of sound waves, any electrons' heat and a film's interfaces are left out.", "known_error": "It usually reads low, and it failed its check on films. For about 55 bulk oxide glasses at room temperature, it gave a median 0.8 of the measured value, and 0.65 to 1.1 for eight in ten. About a quarter of those were measured as diffusivities, which we multiplied by our own heat capacities. For 19 oxide and nitride films the median was 0.8 too, but that range was 0.5 to 1.6, and it predicted the changes between one laboratory's films no better than assuming none. In–Zn and In–Ga–Zn oxides read 0.45 to 0.75, and no oxide of Hf or Zr could be checked. Other temperatures are nearly unchecked, and the cold values can be much lower still, as Si₃N₄'s was at 100 K.", "at_300_k_w_per_m_k": 0.744, "along_x_y_and_z_at_300_k_w_per_m_k": [0.76, 0.723, 0.75], "by_temperature_w_per_m_k": {"100 K": 0.407, "150 K": 0.541, "200 K": 0.633, "250 K": 0.698, "300 K": 0.744, "400 K": 0.803, "500 K": 0.837, "600 K": 0.857}}, "dielectric_response": {"method": "Perturbation theory in r²SCAN+rVV10 by our DFT code, on a shifted 2×2×2 mesh, with the ions' part from the harmonic modes at Γ. One soft mode can dominate that part in a cell.", "known_error": "These weren't themselves checked against measurements. In 356 oxide cells both constants were a median 2% above those of a method in VASP, whose static constant erred by about 25% against measured oxides. That one was 1.6 to 1.8 times too high for five of nine films with much La or Zr, and only 0.4 to 0.6 of the four highest measured constants, those of Nb₂O₅, SrTa₂O₆, LaLuO₃ and a bismuth borate.", "electronic_dielectric_constant": 4.06, "static_dielectric_constant": 15.6, "mean_born_charges_e": {"Ga": 3.13, "O": -2.04, "Sn": 4.3, "W": 5.42}}, "run_times": ["r²SCAN+rVV10 relaxation, perturbation theory with a field and Allen–Feldman sums in our DFT code (100 atoms): 617 s on 16 vCPUs (AMD EPYC)."]}